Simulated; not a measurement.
{"formula": "InP", "space_group": "F-43m", "property": "point defect", "of": {"defect": "Mg on In's site"}, "method": {"name": "HSE06 supercell at one k-point, with the atoms relaxed from where r²SCAN+rVV10 left them after a search in PBEsol, and corrected for its size, with r²SCAN+rVV10's changes of energy in a larger supercell of 128 atoms", "program": "VASP 6.6.1, with our DFT code for the band gap and the permittivities, and pydefect 0.10.1 for the correction", "known_error": "Only two deep acceptors' levels were checked, which were 0.06 and 0.13 eV deeper than measured; those tests had no larger supercell and no relaxation in the hybrid."}, "notes": ["Charges from +1 to −1 were calculated, in a supercell of 54 atoms whose images lie 12.5 Å apart. There, at one mean-value k-point, away from Γ, VASP relaxed eight defect structures with PBEsol, and then, with r²SCAN+rVV10, the best at each charge that the defect held. A relaxation stops, often at its first step in the second functional, once it is predicted to gain under 4 meV more in the first or 8 meV in the second, and that gain is counted. One that runs out of steps may have up to 50 meV left. The size correction (after Kumagai and Oba) uses a static permittivity of 12.5.", "Only the nearest neighbours are listed, so longer bonds may be left out.", "A shallow level's depth isn't the hybrid's own, since the model takes its mass and permittivity from the study in r²SCAN."], "caution": "Some of these results are doubtful; see the notes after them.", "values": {"host_band_gap_eV": 1.42, "stable_charges": [0, -1], "transition_levels": [{"charges": "0/-1", "above_valence_band_eV": 0.04, "below_conduction_band_eV": 1.37, "kind": "shallow acceptor"}]}, "measured": ["Measured on InP (F-43m): defect level above the valence band 41 meV, or 0.041 eV (for Mg, acceptor).", "Measured on InP (F-43m): defect level above the valence band 41 meV, or 0.041 eV (for Mg, shallow acceptor).", "Measured on InP (F-43m): defect level above the valence band 41 meV (for Mg, acceptor).", "Measured on InP (F-43m): defect level above the valence band 41 meV (for Mg, shallow acceptor, cation site)."], "structure": {"cell": {"a": 5.886}, "sites": [["In", "4a", 0, 0, 0], ["P", "4c", 0.25, 0.25, 0.25]], "relaxed_in": "r²SCAN+rVV10", "starting_structure": "a measured one from the Crystallography Open Database"}, "ground_state": {"method": "r²SCAN+rVV10", "program": "our DFT code", "energy_above_hull_meV_per_atom": 0, "magnetic_order": "none"}, "notes_on_the_results": {"notes": ["VASP then relaxed the perfect cell and three of the defect's structures in HSE06, on the same lattice but without dispersion forces. The perfect cell's atoms hardly moved. The valence-band top is the perfect cell's highest level, moved by r²SCAN's step from its k-point to the true top, and the gap of 1.4 eV is HSE06's by our DFT code.", "With r²SCAN+rVV10, VASP also relaxed the states that are stable or nearly so in a larger supercell, of 128 atoms whose images lie 16.6 Å apart, and corrected them likewise. That changed their energies by 0.00 eV at −1. HSE06 wasn't run in that cell, and its energies at those charges are given the same changes.", "As the Fermi level rises through the gap, the defect's charge goes from 0 to −1. (0/−1) is shallow: no deeper state of its hole was found, and a hydrogen-like model with a calculated band mass of 0.52 free-electron masses binds it by roughly 0.045 eV. No positive state was found to be stable in the gap (though the crossing (+1/−1) lies only 0.38 eV inside the valence band).", "Counting from the valence-band top, the study from r²SCAN+rVV10's energies, in the same gap, has (0/−1) shallow, about 0.045 eV from the valence-band top by a hydrogen-like model.", "At a charge of −1, it has 4 P at 2.51 Å, where In had 4 P at 2.55 Å.", "In HSE06 some of the charge is in a band at a charge of 0, so that state is left out.", "The defect's own relaxation in HSE06 gained 0.03 eV at +1 and 0.01 eV at −1.", "These further numbers aren't settled. A state at a charge of 0 isn't counted, since some of the charge is in a band. If it is counted, then by HSE06's own states, at +1, 0 and −1, (0/−1) lies 0.18 eV above the valence-band top. The energy of so spread a hole depends on the cell. At its one k-point, the perfect crystal's highest filled level lies 0.09 eV below the valence-band top, and the hole gains up to 0.10 eV by exchange with itself.", "The remaining notes are on the crystal's structure and ground state.", "At its size, the gap in r²SCAN+rVV10 is typically 20 to 40% too narrow, by our tests, and can be under half the real one."]}, "run_times": {"this_property": ["Our DFT code, r²SCAN single point, 2 runs (2 atoms): 2 s (6×6×6 k-mesh) and 3 s (9×9×9 k-mesh) on 4 vCPUs (Intel Xeon).", "Our DFT code, r²SCAN single point with band energies, 3 runs (2 atoms): from 4 s (7×7×7 k-mesh, bands at 4 k-points) to 7 s (6×6×6 k-mesh, bands at 45 k-points) on 4 vCPUs, summing to 17 s.", "Our DFT code, HSE06 single point with band energies (2 atoms, 7×7×7 k-mesh, bands at 2 k-points): 11 s on 16 vCPUs (AMD EPYC).", "Our DFT code, r²SCAN DFPT Γ-point phonons, permittivity and Born charges with their ground state (2 atoms, 432 k-points, 2,000-point k-mesh for the density and further k-points of its own for the field's response): 14 s on 4 vCPUs (AMD EPYC).", "pydefect, finite-size charge corrections, 10 runs: 2 to 3 s each on 4 vCPUs, summing to 21 s.", "Its runs, timed or not, include those on the perfect crystal, and the semilocal search for the defect's structures."]}}